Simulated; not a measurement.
{"material": "BeAu on InAlP₂(110)", "family": "metallic compounds on III–V and II–VI semiconductors", "design": {"semiconductor": "InAlP2", "face": "(110)", "contact": "BeAu"}, "name": "BeAu on InAlP₂(110)", "semiconductor": "InAlP2", "semiconductor_face": "(110)", "contact": "BeAu", "contact_structure": "relaxed from COD 1510595", "contact_space_group": "P2_13", "spin": "none, so any magnetic order is left out", "terminating_element": null, "segregated_element": null, "method": "Periodic cells of alternating semiconductor and contact, each with two interfaces and its own orientation of the contact, which takes the strain. The learned potential PET-MAD chose each cell's endings and arrangement. Our DFT code then relaxed all but the semiconductor's middle in r²SCAN (PAW, 480 eV). A barrier joins r²SCAN's Fermi level to the bulk's HSE06 band edges through the electrostatic potential in that middle, with spin–orbit coupling in the valence edge. It and the interface energy are means of the cell's two interfaces. The interface energy is against the bulk semiconductor and the strained contact, whose strain energy is the learned potential's, at the chemical potentials given, which are in the middle of any range that is left free, and against the pure element for any added atoms. That with no reservoir has each cell at the potentials that favour it least, of those that the two crystals allow with the difference between the two mixed elements held as given. A relaxation has settled once its forces are under 0.12 eV/Å and the next step promises under 0.03 eV, or once they are under 0.35 eV/Å and two steps have gained under 0.03 eV.", "check_against_measurements": {"summary": "This method failed its comparison with measurements on such contacts. Against 47 published barriers of cleanly laid contacts on III–V crystals, nearly all pure metals and two on an antimony-covered face, it was 0.30 eV off (root mean square), and 0.19 eV too low on average. The difference between two contacts on one crystal was 0.22 eV off, which is worse than the 0.17 eV of predicting none, though the difference between two semiconductors under one metal did beat that. These compounds, the ordered alloys and interface energies are unchecked. So these values are this method's, and aren't known to be a real contact's.", "properties": {}}, "notes": ["every interface is clean and at 0 K; the search lets the outer 3 to 4 Å of each crystal mix, which for a reactive metal can take up most or all of the contact, as that may be only 11 Å thick", "the search is short and can miss the lowest arrangement, and the barriers have no image lowering or band bending", "the k-mesh is shifted to leave out the zone's centre, so states at a band's very edge aren't sampled; a negative barrier means that the Fermi level lies in the band, and its size is rough", "VASP supplied the band edges' small steps from the k-mesh to the true extrema, and the spin–orbit shift", "the two mixed elements' chemical potentials differ as the energies of formation of InP and AlP do, or as nearly as the contact allows", "InAlP₂ is an ordered crystal, which stands for the alloy with equal parts"], "electron_barrier_eV": 1.25, "hole_barrier_eV": 0.98, "hse06_band_gap_eV": 2.23, "interface_energy_J_per_m2": 0.75, "interface_energy_with_no_reservoir_J_per_m2": 0.8, "values_are": "means over the cells", "cells_without_a_result": 0, "barrier_standard_error_eV": 0.08, "barrier_standard_error_is": "from the 0.14 eV by which such a contact's cells usually scatter", "chemical_potentials_against_the_elements_eV": {"In": -0.36, "Al": -1.1, "P": -0.36, "Be": -0.13, "Au": -0.13}, "cells": [{"contact_face": "(110)", "contact_strains_percent": [-0.8, -1.1], "area_angstrom2": 91.3, "formula": "Al24Au48Be43In28P52", "electron_barrier_eV": 1.3, "hole_barrier_eV": 0.94, "interface_energy_J_per_m2": 0.81, "rough_electron_barriers_at_the_semiconductors_upper_and_lower_faces_from_the_field_in_its_middle_eV": [1.23, 1.36], "k_mesh": [4, 2, 1], "largest_force_eV_per_angstrom": 0.057, "relaxation_settled": true, "thickest_mixed_layer_angstrom": 0.6, "contact_atoms": 91, "contact_atoms_over_3.6_angstrom_from_the_semiconductors": 65, "structure_from_the_learned_potential": {"lattice_angstrom": [[8.024, 0.0, 0.0], [0.0, 11.384, 0.0], [0.009, 3.124, 39.798]], "species": ["Be", "Be", "Be", "Be", "Be", "Au", "Au", "Be", "Au", "Au", "Au", "Au", "Au", "Au", "Au", "Be", "Au", "Au", "Au", "Be", "Be", "Be", "In", "In", "P", "In", "P", "P", "P", "Be", "P", "Al", "P", "P", "P", "Al", "Al", "Al", "In", "In", "In", "In", "P", "P", "P", "P", "Al", "P", "Al", "P", "Al", "P", "Al", "P", "In", "In", "In", "In", "P", "P", "P", "P", "Al", "P", "Al", "P", "Al", "P", "Al", "P", "In", "In", "In", "In", "P", "P", "P", "P", "Al", "P", "Al", "P", "Al", "P", "Al", "P", "In", "In", "In", "In", "P", "P", "P", "P", "Al", "P", "Al", "P", "Al", "P", "Al", "P", "P", "P", "P", "P", "In", "In", "In", "In", "Al", "Al", "Al", "P", "P", "Al", "P", "P", "In", "P", "P", "P", "P", "In", "In", "In", "In", "Au", "Au", "Be", "Au", "Au", "Be", "Au", "Au", "Au", "Au", "Au", "Au", "Au", "Be", "Be", "Au", "Be", "Be", "Be", "Be", "Be", "Be", "Be", "Be", "Be", "Be", "Au", "Au", "Au", "Au", "Au", "Au", "Au", "Au", "Au", "Au", "Au", "Au", "Be", "Be", "Be", "Be", "Be", "Be", "Be", "Be", "Be", "Be", "Be", "Be", "Au", "Au", "Au", "Au", "Au", "Au", "Au", "Au", "Au", "Au", "Au", "Au", "Be", "Be", "Be", "Be", "Be", "Be"], "cartesian_positions_angstrom": [[7.488, 2.543, -16.342], [2.061, 10.162, -16.282], [4.71, 6.29, -16.299], [4.734, 11.007, -15.745], [2.07, 3.34, -15.718], [3.982, 8.596, -15.729], [6.539, 4.758, -15.692], [7.391, 7.152, -15.636], [1.168, 0.988, -15.596], [3.83, 1.869, -14.996], [1.202, 5.616, -15.053], [6.565, 9.5, -14.977], [1.226, 8.377, -14.654], [3.852, 4.684, -14.479], [6.482, 0.999, -14.406], [3.1, 6.907, -14.424], [0.26, 3.135, -14.113], [2.809, 10.712, -14.093], [5.634, 6.869, -14.022], [0.276, 10.838, -13.931], [7.454, 5.498, -13.48], [5.041, 10.945, -13.47], [5.877, 2.582, -12.183], [2.102, 8.428, -12.052], [3.78, 4.098, -12.072], [6.175, 8.533, -12.007], [0.151, 10.105, -11.917], [8.019, 4.194, -11.845], [4.097, 10.074, -11.81], [1.924, 3.115, -11.602], [1.992, 1.459, -10.202], [4.035, 5.55, -10.152], [2.05, 6.892, -10.057], [6.019, 6.92, -10.049], [6.023, 1.274, -10.006], [0.051, 11.459, -9.98], [8.027, 5.648, -9.973], [3.969, 11.49, -9.94], [2.032, 2.829, -8.054], [2.006, 8.509, -8.055], [6.0, 8.537, -8.052], [6.026, 2.857, -8.035], [4.025, 4.404, -8.035], [0.011, 10.083, -8.023], [3.983, 10.096, -8.004], [0.025, 4.38, -7.973], [0.0, 0.0, -6.018], [6.018, 6.986, -6.018], [0.0, 5.692, -6.018], [6.018, 1.294, -6.018], [4.012, 0.0, -6.018], [2.006, 6.986, -6.018], [4.012, 5.692, -6.018], [2.006, 1.294, -6.018], [6.018, 8.538, -4.012], [6.018, 2.846, -4.012], [2.006, 8.538, -4.012], [2.006, 2.846, -4.012], [0.0, 10.09, -4.012], [0.0, 4.398, -4.012], [4.012, 10.09, -4.012], [4.012, 4.398, -4.012], [0.0, 0.0, -2.006], [6.018, 6.986, -2.006], [0.0, 5.692, -2.006], [6.018, 1.294, -2.006], [4.012, 0.0, -2.006], [2.006, 6.986, -2.006], [4.012, 5.692, -2.006], [2.006, 1.294, -2.006], [6.018, 8.538, 0.0], [6.018, 2.846, 0.0], [2.006, 8.538, 0.0], [2.006, 2.846, 0.0], [0.0, 10.09, 0.0], [0.0, 4.398, 0.0], [4.012, 10.09, 0.0], [4.012, 4.398, 0.0], [0.0, 0.0, 2.006], [6.018, 6.986, 2.006], [0.0, 5.692, 2.006], [6.018, 1.294, 2.006], [4.012, 0.0, 2.006], [2.006, 6.986, 2.006], [4.012, 5.692, 2.006], [2.006, 1.294, 2.006], [6.018, 8.538, 4.012], [6.018, 2.846, 4.012], [2.006, 8.538, 4.012], [2.006, 2.846, 4.012], [0.0, 10.09, 4.012], [0.0, 4.398, 4.012], [4.012, 10.09, 4.012], [4.012, 4.398, 4.012], [0.0, 0.0, 6.018], [6.018, 6.986, 6.018], [0.0, 5.692, 6.018], [6.018, 1.294, 6.018], [4.012, 0.0, 6.018], [2.006, 6.986, 6.018], [4.012, 5.692, 6.018], [2.006, 1.294, 6.018], [3.987, 4.359, 7.977], [0.002, 10.098, 8.001], [0.024, 4.381, 8.021], [3.996, 10.098, 8.027], [6.022, 2.853, 8.006], [6.01, 8.555, 8.039], [1.998, 8.544, 8.055], [2.003, 2.783, 8.085], [3.944, 5.688, 9.935], [7.997, 5.729, 9.989], [0.056, 11.328, 10.034], [5.969, 6.941, 9.98], [6.02, 1.237, 9.993], [4.013, 11.302, 10.088], [1.974, 7.027, 10.09], [2.035, 1.274, 10.176], [5.887, 3.039, 11.799], [0.02, 9.87, 11.92], [3.917, 4.555, 11.977], [7.967, 4.474, 11.994], [4.195, 9.961, 12.077], [1.983, 2.924, 12.141], [6.107, 8.114, 12.223], [2.418, 7.999, 12.47], [6.303, 11.452, 12.93], [3.924, 6.076, 13.912], [1.253, 9.982, 14.054], [7.438, 4.726, 14.079], [6.669, 2.314, 14.299], [3.987, 10.719, 14.549], [2.14, 0.823, 14.616], [6.59, 6.926, 14.611], [1.343, 3.065, 14.799], [1.254, 5.945, 15.022], [3.975, 2.194, 15.131], [6.585, 9.692, 15.227], [2.937, 8.153, 15.595], [5.584, 4.466, 15.709], [0.424, 8.148, 15.721], [3.116, 4.463, 15.727], [0.218, 0.577, 15.886], [5.751, 0.525, 15.86], [2.081, 10.344, 16.324], [4.684, 6.625, 16.282], [7.467, 2.886, 16.481], [7.475, 5.706, 16.647], [4.704, 9.44, 16.677], [2.07, 1.912, 16.856], [7.455, 10.236, 17.469], [2.134, 6.502, 17.325], [4.796, 2.704, 17.383], [6.601, 7.874, 17.424], [1.269, 4.166, 17.448], [3.908, 0.301, 17.4], [1.269, 8.712, 18.032], [3.938, 4.948, 18.038], [6.589, 1.154, 18.113], [3.937, 7.779, 18.428], [6.611, 4.004, 18.472], [1.27, 11.555, 18.519], [5.603, 10.026, 19.08], [0.255, 6.253, 19.09], [2.926, 2.454, 19.107], [3.109, 10.01, 19.102], [5.788, 6.233, 19.144], [0.437, 2.456, 19.155], [2.105, 4.698, 19.757], [4.754, 0.909, 19.748], [7.426, 8.486, 19.757], [2.114, 7.566, 20.122], [4.777, 3.786, 20.123], [7.437, 11.356, 20.155], [4.769, 8.355, 20.741], [7.447, 4.579, 20.762], [2.075, 0.779, 20.786], [3.947, 6.019, 20.787], [6.616, 2.242, 20.818], [1.25, 9.79, 20.804], [6.609, 6.836, 21.425], [1.262, 3.035, 21.465], [3.934, 10.61, 21.37], [1.281, 5.862, 21.802], [3.94, 2.11, 21.816], [6.602, 9.686, 21.839], [2.915, 8.129, 22.482], [5.606, 4.383, 22.5], [0.227, 0.56, 22.501], [0.414, 8.088, 22.445], [3.102, 4.35, 22.52], [5.782, 0.528, 22.428], [7.391, 2.872, 23.208], [2.108, 10.456, 23.067], [4.694, 6.592, 23.218]]}, "structure_relaxed_in_r2scan": {"lattice_angstrom": [[8.024, 0.0, 0.0], [0.0, 11.384, 0.0], [0.013, 3.12, 39.76]], "species": ["Be", "Be", "Be", "Be", "Be", "Au", "Au", "Be", "Au", "Au", "Au", "Au", "Au", "Au", "Au", "Be", "Au", "Au", "Au", "Be", "Be", "Be", "In", "In", "P", "In", "P", "P", "P", "Be", "P", "Al", "P", "P", "P", "Al", "Al", "Al", "In", "In", "In", "In", "P", "P", "P", "P", "Al", "P", "Al", "P", "Al", "P", "Al", "P", "In", "In", "In", "In", "P", "P", "P", "P", "Al", "P", "Al", "P", "Al", "P", "Al", "P", "In", "In", "In", "In", "P", "P", "P", "P", "Al", "P", "Al", "P", "Al", "P", "Al", "P", "In", "In", "In", "In", "P", "P", "P", "P", "Al", "P", "Al", "P", "Al", "P", "Al", "P", "P", "P", "P", "P", "In", "In", "In", "In", "Al", "Al", "Al", "P", "P", "Al", "P", "P", "In", "P", "P", "P", "P", "In", "In", "In", "In", "Au", "Au", "Be", "Au", "Au", "Be", "Au", "Au", "Au", "Au", "Au", "Au", "Au", "Be", "Be", "Au", "Be", "Be", "Be", "Be", "Be", "Be", "Be", "Be", "Be", "Be", "Au", "Au", "Au", "Au", "Au", "Au", "Au", "Au", "Au", "Au", "Au", "Au", "Be", "Be", "Be", "Be", "Be", "Be", "Be", "Be", "Be", "Be", "Be", "Be", "Au", "Au", "Au", "Au", "Au", "Au", "Au", "Au", "Au", "Au", "Au", "Au", "Be", "Be", "Be", "Be", "Be", "Be"], "cartesian_positions_angstrom": [[7.528, 2.549, -16.35], [2.098, 10.156, -16.296], [4.719, 6.282, -16.328], [4.742, 11.016, -15.752], [2.053, 3.319, -15.711], [4.008, 8.572, -15.76], [6.555, 4.759, -15.71], [7.37, 7.188, -15.667], [1.16, 0.922, -15.558], [3.849, 1.863, -15.031], [1.202, 5.601, -15.072], [6.559, 9.495, -14.954], [1.267, 8.37, -14.691], [3.88, 4.642, -14.466], [6.482, 1.009, -14.417], [3.106, 6.868, -14.503], [0.253, 3.14, -14.128], [2.877, 10.685, -14.073], [5.648, 6.846, -14.051], [0.25, 10.811, -13.87], [7.452, 5.48, -13.488], [5.088, 10.981, -13.411], [5.884, 2.585, -12.177], [2.068, 8.408, -12.079], [3.77, 4.084, -12.055], [6.19, 8.501, -12.023], [0.145, 10.109, -11.874], [8.012, 4.193, -11.847], [4.091, 10.051, -11.82], [1.909, 3.108, -11.589], [1.982, 1.459, -10.197], [4.028, 5.56, -10.144], [2.04, 6.894, -10.062], [6.014, 6.916, -10.039], [6.014, 1.273, -9.999], [0.046, 11.461, -9.952], [8.023, 5.643, -9.96], [3.957, 11.485, -9.951], [2.03, 2.83, -8.049], [2.008, 8.504, -8.059], [5.996, 8.535, -8.052], [6.018, 2.858, -8.028], [4.02, 4.4, -8.039], [0.009, 10.073, -8.012], [3.98, 10.094, -8.012], [0.019, 4.373, -7.97], [0.0, 0.0, -6.018], [6.018, 6.986, -6.018], [0.0, 5.692, -6.018], [6.018, 1.294, -6.018], [4.012, 0.0, -6.018], [2.006, 6.986, -6.018], [4.012, 5.692, -6.018], [2.006, 1.294, -6.018], [6.018, 8.538, -4.012], [6.018, 2.846, -4.012], [2.006, 8.538, -4.012], [2.006, 2.846, -4.012], [0.0, 10.09, -4.012], [0.0, 4.398, -4.012], [4.012, 10.09, -4.012], [4.012, 4.398, -4.012], [0.0, 0.0, -2.006], [6.018, 6.986, -2.006], [0.0, 5.692, -2.006], [6.018, 1.294, -2.006], [4.012, 0.0, -2.006], [2.006, 6.986, -2.006], [4.012, 5.692, -2.006], [2.006, 1.294, -2.006], [6.018, 8.538, 0.0], [6.018, 2.846, 0.0], [2.006, 8.538, 0.0], [2.006, 2.846, 0.0], [0.0, 10.09, 0.0], [0.0, 4.398, 0.0], [4.012, 10.09, 0.0], [4.012, 4.398, 0.0], [0.0, 0.0, 2.006], [6.018, 6.986, 2.006], [0.0, 5.692, 2.006], [6.018, 1.294, 2.006], [4.012, 0.0, 2.006], [2.006, 6.986, 2.006], [4.012, 5.692, 2.006], [2.006, 1.294, 2.006], [6.018, 8.538, 4.012], [6.018, 2.846, 4.012], [2.006, 8.538, 4.012], [2.006, 2.846, 4.012], [0.0, 10.09, 4.012], [0.0, 4.398, 4.012], [4.012, 10.09, 4.012], [4.012, 4.398, 4.012], [0.0, 0.0, 6.018], [6.018, 6.986, 6.018], [0.0, 5.692, 6.018], [6.018, 1.294, 6.018], [4.012, 0.0, 6.018], [2.006, 6.986, 6.018], [4.012, 5.692, 6.018], [2.006, 1.294, 6.018], [3.986, 4.353, 7.982], [0.001, 10.09, 8.003], [0.023, 4.374, 8.022], [3.998, 10.086, 8.033], [6.022, 2.852, 8.004], [6.012, 8.546, 8.047], [1.998, 8.537, 8.055], [2.003, 2.778, 8.089], [3.948, 5.686, 9.933], [7.992, 5.713, 9.996], [0.061, 11.33, 10.026], [5.97, 6.945, 10.004], [6.016, 1.23, 9.985], [4.001, 11.301, 10.088], [1.971, 7.019, 10.099], [2.032, 1.279, 10.179], [5.877, 3.011, 11.801], [-0.003, 9.877, 11.917], [3.911, 4.54, 11.973], [7.963, 4.429, 11.997], [4.142, 9.96, 12.099], [1.993, 2.885, 12.19], [6.072, 8.111, 12.273], [2.382, 7.92, 12.514], [6.273, 11.434, 12.943], [3.976, 6.05, 13.917], [1.257, 9.981, 14.011], [7.435, 4.793, 14.046], [6.662, 2.29, 14.321], [3.956, 10.732, 14.555], [2.115, 0.849, 14.527], [6.595, 6.944, 14.665], [1.338, 3.051, 14.843], [1.279, 5.962, 15.012], [3.959, 2.215, 15.126], [6.536, 9.696, 15.254], [2.948, 8.157, 15.582], [5.64, 4.454, 15.704], [0.414, 8.191, 15.755], [3.147, 4.52, 15.769], [0.247, 0.565, 15.902], [5.75, 0.538, 15.879], [2.104, 10.359, 16.304], [4.672, 6.594, 16.305], [7.472, 2.86, 16.511], [7.5, 5.746, 16.676], [4.67, 9.47, 16.737], [2.069, 1.922, 16.903], [7.472, 10.212, 17.504], [2.148, 6.467, 17.394], [4.802, 2.712, 17.39], [6.586, 7.867, 17.432], [1.263, 4.163, 17.44], [3.888, 0.313, 17.39], [1.293, 8.717, 18.001], [3.955, 4.953, 18.044], [6.57, 1.172, 18.089], [3.936, 7.776, 18.452], [6.613, 3.998, 18.504], [1.266, 11.542, 18.527], [5.614, 10.036, 19.05], [0.261, 6.257, 19.084], [2.939, 2.461, 19.108], [3.11, 10.01, 19.067], [5.787, 6.229, 19.139], [0.435, 2.435, 19.141], [2.103, 4.735, 19.733], [4.758, 0.928, 19.746], [7.426, 8.524, 19.721], [2.101, 7.55, 20.11], [4.776, 3.782, 20.109], [7.438, 11.368, 20.136], [4.79, 8.347, 20.738], [7.485, 4.576, 20.75], [2.079, 0.779, 20.762], [3.956, 6.0, 20.782], [6.622, 2.226, 20.804], [1.244, 9.77, 20.776], [6.623, 6.852, 21.379], [1.276, 3.054, 21.431], [3.932, 10.62, 21.285], [1.307, 5.857, 21.805], [3.948, 2.112, 21.811], [6.605, 9.694, 21.816], [2.935, 8.14, 22.452], [5.657, 4.393, 22.46], [0.251, 0.578, 22.479], [0.425, 8.068, 22.355], [3.122, 4.352, 22.486], [5.811, 0.532, 22.382], [7.377, 2.867, 23.192], [2.136, 10.459, 22.989], [4.701, 6.618, 23.138]]}}, {"contact_face": "(110)", "contact_strains_percent": [-0.8, -1.1], "area_angstrom2": 91.3, "formula": "Al24Au48Be46In27P52", "electron_barrier_eV": 1.11, "hole_barrier_eV": 1.12, "interface_energy_J_per_m2": 0.85, "k_mesh": [4, 2, 1], "largest_force_eV_per_angstrom": 0.097, "relaxation_settled": true, "thickest_mixed_layer_angstrom": 0.7, "contact_atoms": 94, "contact_atoms_over_3.6_angstrom_from_the_semiconductors": 63, "structure_from_the_learned_potential": {"lattice_angstrom": [[8.024, 0.0, 0.0], [0.0, 11.384, 0.0], [-0.389, 1.465, 39.562]], "species": ["Be", "Be", "Be", "Au", "Be", "Be", "Be", "Au", "Au", "Au", "Au", "Au", "Au", "Au", "Au", "Be", "Be", "Au", "Au", "Au", "Be", "Be", "In", "P", "In", "Be", "In", "In", "P", "P", "P", "P", "P", "Al", "P", "P", "Al", "Al", "Al", "In", "In", "In", "In", "P", "P", "P", "P", "Al", "P", "Al", "P", "Al", "P", "Al", "P", "In", "In", "In", "In", "P", "P", "P", "P", "Al", "P", "Al", "P", "Al", "P", "Al", "P", "In", "In", "In", "In", "P", "P", "P", "P", "Al", "P", "Al", "P", "Al", "P", "Al", "P", "In", "In", "In", "In", "P", "P", "P", "P", "Al", "P", "Al", "P", "Al", "P", "Al", "P", "P", "P", "P", "P", "In", "In", "In", "In", "Al", "Al", "P", "Al", "P", "P", "Al", "P", "Be", "P", "P", "In", "P", "In", "P", "In", "Au", "Be", "Be", "Be", "Au", "Au", "Be", "Au", "Au", "Au", "Au", "Au", "Au", "Be", "Au", "Au", "Au", "Be", "Be", "Be", "Be", "Be", "Be", "Be", "Be", "Be", "Be", "Be", "Au", "Au", "Au", "Au", "Au", "Au", "Au", "Au", "Au", "Au", "Au", "Au", "Be", "Be", "Be", "Be", "Be", "Be", "Be", "Be", "Be", "Be", "Be", "Be", "Au", "Au", "Au", "Au", "Au", "Au", "Au", "Au", "Au", "Au", "Au", "Au", "Be", "Be", "Be", "Be", "Be", "Be"], "cartesian_positions_angstrom": [[3.935, 7.991, -16.399], [1.22, 0.346, -16.279], [6.655, 4.144, -16.309], [4.81, 5.705, -15.855], [6.644, 10.965, -15.762], [1.251, 7.211, -15.716], [3.937, 3.357, -15.723], [7.456, 1.933, -15.672], [2.11, 9.546, -15.615], [2.122, 4.868, -15.161], [4.786, 1.114, -15.054], [7.476, 8.724, -15.044], [4.803, 9.682, -14.779], [2.151, 2.029, -14.629], [7.511, 5.94, -14.538], [5.566, 7.418, -14.498], [0.282, 3.601, -14.122], [3.113, 7.34, -14.044], [5.792, 3.674, -14.006], [0.419, 11.26, -13.924], [3.044, 11.223, -13.888], [4.129, 5.332, -13.656], [6.24, 1.24, -12.702], [0.446, 4.804, -12.283], [5.882, 8.604, -12.22], [2.408, 5.723, -12.303], [2.114, 2.667, -12.061], [1.984, 8.593, -11.98], [3.875, 10.325, -12.018], [7.966, 10.057, -11.881], [4.127, 4.264, -11.867], [6.006, 7.05, -10.156], [6.045, 1.273, -10.095], [7.985, 5.7, -10.115], [2.038, 6.902, -10.042], [1.957, 1.298, -9.967], [3.999, 11.442, -9.962], [4.099, 5.656, -9.975], [8.004, 11.342, -9.904], [6.031, 2.846, -8.068], [6.027, 8.506, -8.056], [2.048, 8.524, -8.023], [1.975, 2.891, -8.005], [7.994, 4.441, -8.068], [4.037, 10.082, -8.012], [4.023, 4.382, -7.986], [0.02, 10.03, -7.956], [0.0, 0.0, -6.018], [6.018, 6.986, -6.018], [0.0, 5.692, -6.018], [6.018, 1.294, -6.018], [4.012, 0.0, -6.018], [2.006, 6.986, -6.018], [4.012, 5.692, -6.018], [2.006, 1.294, -6.018], [6.018, 8.538, -4.012], [6.018, 2.846, -4.012], [2.006, 8.538, -4.012], [2.006, 2.846, -4.012], [0.0, 10.09, -4.012], [0.0, 4.398, -4.012], [4.012, 10.09, -4.012], [4.012, 4.398, -4.012], [0.0, 0.0, -2.006], [6.018, 6.986, -2.006], [0.0, 5.692, -2.006], [6.018, 1.294, -2.006], [4.012, 0.0, -2.006], [2.006, 6.986, -2.006], [4.012, 5.692, -2.006], [2.006, 1.294, -2.006], [6.018, 8.538, 0.0], [6.018, 2.846, 0.0], [2.006, 8.538, 0.0], [2.006, 2.846, 0.0], [0.0, 10.09, 0.0], [0.0, 4.398, 0.0], [4.012, 10.09, 0.0], [4.012, 4.398, 0.0], [0.0, 0.0, 2.006], [6.018, 6.986, 2.006], [0.0, 5.692, 2.006], [6.018, 1.294, 2.006], [4.012, 0.0, 2.006], [2.006, 6.986, 2.006], [4.012, 5.692, 2.006], [2.006, 1.294, 2.006], [6.018, 8.538, 4.012], [6.018, 2.846, 4.012], [2.006, 8.538, 4.012], [2.006, 2.846, 4.012], [0.0, 10.09, 4.012], [0.0, 4.398, 4.012], [4.012, 10.09, 4.012], [4.012, 4.398, 4.012], [0.0, 0.0, 6.018], [6.018, 6.986, 6.018], [0.0, 5.692, 6.018], [6.018, 1.294, 6.018], [4.012, 0.0, 6.018], [2.006, 6.986, 6.018], [4.012, 5.692, 6.018], [2.006, 1.294, 6.018], [0.014, 10.042, 7.962], [4.033, 10.058, 7.99], [3.971, 4.405, 8.017], [-0.007, 4.441, 8.065], [1.969, 2.866, 8.017], [6.003, 2.882, 8.027], [6.036, 8.496, 8.037], [2.029, 8.502, 8.085], [7.97, 11.39, 9.901], [3.954, 11.428, 9.925], [1.949, 1.301, 9.999], [3.987, 5.61, 10.079], [5.998, 1.297, 10.012], [6.015, 6.847, 10.006], [0.063, 5.656, 10.15], [2.015, 7.037, 10.271], [1.855, 8.848, 11.542], [7.996, 9.885, 11.703], [3.648, 10.032, 11.783], [5.683, 8.547, 11.78], [4.128, 4.312, 12.061], [6.172, 2.733, 12.122], [0.235, 4.323, 12.164], [2.179, 2.591, 12.19], [2.356, 6.923, 12.902], [7.912, 11.262, 13.312], [3.554, 10.667, 13.843], [1.343, 5.068, 13.975], [4.358, 1.544, 13.905], [7.141, 9.06, 14.032], [6.145, 6.817, 14.361], [1.714, 0.816, 14.358], [4.266, 5.335, 14.427], [4.391, 8.316, 14.405], [7.018, 4.6, 14.448], [7.052, 1.655, 14.66], [1.774, 9.309, 14.821], [2.583, 6.957, 15.311], [2.55, 3.359, 15.392], [0.225, 6.915, 15.457], [5.407, 10.788, 15.491], [5.178, 3.232, 15.49], [7.953, 10.879, 15.578], [6.281, 8.548, 16.153], [3.56, 0.973, 16.119], [0.838, 4.725, 16.217], [6.263, 5.595, 16.469], [3.582, 9.489, 16.435], [0.846, 1.895, 16.421], [3.527, 4.845, 16.976], [0.901, 8.668, 17.127], [6.204, 1.067, 17.117], [4.411, 7.124, 17.03], [1.728, 11.071, 17.145], [7.034, 3.35, 17.098], [1.749, 6.415, 17.778], [7.078, 10.209, 17.802], [4.338, 2.628, 17.712], [7.071, 7.355, 18.155], [4.388, 11.164, 18.19], [1.691, 3.56, 18.215], [5.418, 5.075, 18.772], [2.752, 8.896, 18.764], [0.044, 1.306, 18.838], [7.89, 5.094, 18.808], [5.229, 8.863, 18.786], [2.533, 1.317, 18.866], [0.907, 10.43, 19.487], [6.217, 2.837, 19.466], [3.574, 6.618, 19.426], [0.894, 7.576, 19.824], [6.232, 11.373, 19.842], [3.548, 3.764, 19.836], [6.237, 6.754, 20.459], [3.541, 10.564, 20.471], [0.878, 2.966, 20.489], [7.085, 9.103, 20.506], [4.372, 1.546, 20.489], [1.705, 5.324, 20.503], [4.397, 8.297, 21.066], [1.703, 0.709, 21.175], [7.063, 4.512, 21.133], [1.715, 9.259, 21.547], [7.045, 1.666, 21.545], [4.388, 5.428, 21.489], [0.046, 6.987, 22.182], [5.42, 10.77, 22.108], [2.708, 3.185, 22.201], [2.54, 7.008, 22.079], [7.912, 10.824, 22.276], [5.216, 3.204, 22.171], [3.548, 0.945, 22.865], [0.858, 4.676, 22.874], [6.318, 8.491, 22.881]]}, "structure_relaxed_in_r2scan": {"lattice_angstrom": [[8.024, 0.0, 0.0], [0.0, 11.384, 0.0], [-0.378, 1.484, 39.509]], "species": ["Be", "Be", "Be", "Au", "Be", "Be", "Be", "Au", "Au", "Au", "Au", "Au", "Au", "Au", "Au", "Be", "Be", "Au", "Au", "Au", "Be", "Be", "In", "P", "In", "Be", "In", "In", "P", "P", "P", "P", "P", "Al", "P", "P", "Al", "Al", "Al", "In", "In", "In", "In", "P", "P", "P", "P", "Al", "P", "Al", "P", "Al", "P", "Al", "P", "In", "In", "In", "In", "P", "P", "P", "P", "Al", "P", "Al", "P", "Al", "P", "Al", "P", "In", "In", "In", "In", "P", "P", "P", "P", "Al", "P", "Al", "P", "Al", "P", "Al", "P", "In", "In", "In", "In", "P", "P", "P", "P", "Al", "P", "Al", "P", "Al", "P", "Al", "P", "P", "P", "P", "P", "In", "In", "In", "In", "Al", "Al", "P", "Al", "P", "P", "Al", "P", "Be", "P", "P", "In", "P", "In", "P", "In", "Au", "Be", "Be", "Be", "Au", "Au", "Be", "Au", "Au", "Au", "Au", "Au", "Au", "Be", "Au", "Au", "Au", "Be", "Be", "Be", "Be", "Be", "Be", "Be", "Be", "Be", "Be", "Be", "Au", "Au", "Au", "Au", "Au", "Au", "Au", "Au", "Au", "Au", "Au", "Au", "Be", "Be", "Be", "Be", "Be", "Be", "Be", "Be", "Be", "Be", "Be", "Be", "Au", "Au", "Au", "Au", "Au", "Au", "Au", "Au", "Au", "Au", "Au", "Au", "Be", "Be", "Be", "Be", "Be", "Be"], "cartesian_positions_angstrom": [[3.946, 7.944, -16.389], [1.185, 0.282, -16.258], [6.642, 4.114, -16.339], [4.808, 5.682, -15.85], [6.671, 10.941, -15.77], [1.244, 7.192, -15.738], [3.99, 3.329, -15.727], [7.457, 1.932, -15.642], [2.125, 9.531, -15.588], [2.136, 4.842, -15.174], [4.779, 1.101, -15.038], [7.486, 8.715, -15.047], [4.796, 9.696, -14.811], [2.138, 2.005, -14.647], [7.517, 5.933, -14.538], [5.578, 7.452, -14.584], [0.302, 3.609, -14.158], [3.121, 7.328, -14.055], [5.78, 3.686, -14.004], [0.392, 11.24, -13.908], [3.042, 11.184, -13.885], [4.092, 5.286, -13.693], [6.272, 1.281, -12.69], [0.436, 4.84, -12.313], [5.869, 8.594, -12.259], [2.414, 5.762, -12.343], [2.12, 2.668, -12.087], [2.02, 8.57, -11.958], [3.879, 10.332, -12.024], [7.983, 10.019, -11.864], [4.111, 4.283, -11.867], [5.989, 7.055, -10.157], [6.047, 1.279, -10.08], [7.964, 5.711, -10.118], [2.026, 6.894, -10.004], [1.953, 1.298, -9.974], [4.003, 11.446, -9.963], [4.087, 5.656, -9.954], [8.004, 11.332, -9.906], [6.039, 2.842, -8.062], [6.023, 8.506, -8.063], [2.047, 8.53, -8.022], [1.97, 2.887, -8.015], [7.992, 4.441, -8.068], [4.034, 10.084, -8.011], [4.024, 4.369, -7.977], [0.016, 10.026, -7.953], [0.0, 0.0, -6.018], [6.018, 6.986, -6.018], [0.0, 5.692, -6.018], [6.018, 1.294, -6.018], [4.012, 0.0, -6.018], [2.006, 6.986, -6.018], [4.012, 5.692, -6.018], [2.006, 1.294, -6.018], [6.018, 8.538, -4.012], [6.018, 2.846, -4.012], [2.006, 8.538, -4.012], [2.006, 2.846, -4.012], [0.0, 10.09, -4.012], [0.0, 4.398, -4.012], [4.012, 10.09, -4.012], [4.012, 4.398, -4.012], [0.0, 0.0, -2.006], [6.018, 6.986, -2.006], [0.0, 5.692, -2.006], [6.018, 1.294, -2.006], [4.012, 0.0, -2.006], [2.006, 6.986, -2.006], [4.012, 5.692, -2.006], [2.006, 1.294, -2.006], [6.018, 8.538, 0.0], [6.018, 2.846, 0.0], [2.006, 8.538, 0.0], [2.006, 2.846, 0.0], [0.0, 10.09, 0.0], [0.0, 4.398, 0.0], [4.012, 10.09, 0.0], [4.012, 4.398, 0.0], [0.0, 0.0, 2.006], [6.018, 6.986, 2.006], [0.0, 5.692, 2.006], [6.018, 1.294, 2.006], [4.012, 0.0, 2.006], [2.006, 6.986, 2.006], [4.012, 5.692, 2.006], [2.006, 1.294, 2.006], [6.018, 8.538, 4.012], [6.018, 2.846, 4.012], [2.006, 8.538, 4.012], [2.006, 2.846, 4.012], [0.0, 10.09, 4.012], [0.0, 4.398, 4.012], [4.012, 10.09, 4.012], [4.012, 4.398, 4.012], [0.0, 0.0, 6.018], [6.018, 6.986, 6.018], [0.0, 5.692, 6.018], [6.018, 1.294, 6.018], [4.012, 0.0, 6.018], [2.006, 6.986, 6.018], [4.012, 5.692, 6.018], [2.006, 1.294, 6.018], [0.01, 10.033, 7.96], [4.032, 10.056, 7.991], [3.974, 4.389, 8.007], [-0.005, 4.44, 8.071], [1.967, 2.855, 8.029], [6.012, 2.874, 8.039], [6.03, 8.491, 8.046], [2.03, 8.502, 8.089], [7.965, 11.376, 9.901], [3.958, 11.426, 9.929], [1.945, 1.291, 10.012], [3.98, 5.598, 10.062], [6.001, 1.293, 10.026], [6.001, 6.849, 10.013], [0.052, 5.665, 10.158], [2.019, 7.024, 10.285], [1.863, 8.87, 11.516], [7.997, 9.854, 11.7], [3.642, 10.035, 11.794], [5.667, 8.518, 11.82], [4.134, 4.263, 12.028], [6.202, 2.717, 12.155], [0.233, 4.367, 12.192], [2.138, 2.578, 12.225], [2.364, 6.951, 12.886], [8.013, 11.228, 13.298], [3.528, 10.643, 13.85], [1.358, 5.084, 14.008], [4.362, 1.516, 13.917], [7.142, 9.106, 14.04], [6.17, 6.817, 14.321], [1.714, 0.847, 14.392], [4.237, 5.338, 14.34], [4.393, 8.263, 14.426], [6.996, 4.606, 14.466], [7.03, 1.639, 14.676], [1.776, 9.284, 14.871], [2.57, 6.884, 15.355], [2.535, 3.389, 15.376], [0.187, 6.936, 15.518], [5.363, 10.749, 15.517], [5.194, 3.243, 15.495], [7.933, 10.903, 15.586], [6.301, 8.538, 16.182], [3.529, 0.973, 16.163], [0.851, 4.742, 16.238], [6.28, 5.63, 16.495], [3.572, 9.464, 16.476], [0.828, 1.895, 16.453], [3.537, 4.89, 16.97], [0.875, 8.7, 17.163], [6.23, 1.078, 17.093], [4.434, 7.157, 17.054], [1.729, 11.1, 17.133], [7.066, 3.372, 17.104], [1.769, 6.408, 17.776], [7.082, 10.21, 17.809], [4.352, 2.624, 17.673], [7.08, 7.358, 18.204], [4.387, 11.179, 18.214], [1.732, 3.56, 18.25], [5.401, 5.071, 18.75], [2.731, 8.91, 18.748], [0.032, 1.312, 18.85], [7.903, 5.094, 18.772], [5.229, 8.911, 18.786], [2.54, 1.331, 18.872], [0.927, 10.427, 19.468], [6.196, 2.843, 19.472], [3.58, 6.618, 19.407], [0.931, 7.573, 19.816], [6.214, 11.369, 19.83], [3.566, 3.747, 19.83], [6.238, 6.764, 20.453], [3.535, 10.578, 20.461], [0.879, 2.977, 20.479], [7.109, 9.118, 20.488], [4.384, 1.55, 20.493], [1.714, 5.338, 20.499], [4.409, 8.292, 21.013], [1.704, 0.696, 21.142], [7.068, 4.501, 21.071], [1.725, 9.264, 21.55], [7.039, 1.686, 21.543], [4.388, 5.432, 21.458], [0.036, 6.98, 22.158], [5.425, 10.747, 22.066], [2.69, 3.17, 22.179], [2.553, 7.049, 22.013], [7.908, 10.865, 22.23], [5.209, 3.226, 22.106], [3.552, 0.953, 22.798], [0.843, 4.679, 22.819], [6.296, 8.474, 22.809]]}}, {"contact_face": "(110)", "contact_strains_percent": [5.2, 4.9], "area_angstrom2": 68.5, "formula": "Al18Au32Be30In21P39", "electron_barrier_eV": 1.34, "hole_barrier_eV": 0.89, "interface_energy_J_per_m2": 0.61, "rough_electron_barriers_at_the_semiconductors_upper_and_lower_faces_from_the_field_in_its_middle_eV": [1.28, 1.4], "k_mesh": [4, 4, 1], "largest_force_eV_per_angstrom": 0.072, "relaxation_settled": true, "thickest_mixed_layer_angstrom": 0.0, "contact_atoms": 62, "contact_atoms_over_3.6_angstrom_from_the_semiconductors": 43, "structure_from_the_learned_potential": {"lattice_angstrom": [[4.012, 5.692, 0.0], [-8.024, 5.692, 0.0], [-1.399, 3.516, 38.953]], "species": ["Be", "Be", "Be", "Be", "Be", "Au", "Be", "Au", "Au", "Au", "Au", "Au", "Au", "Au", "Be", "Be", "Be", "In", "P", "In", "In", "P", "P", "P", "P", "Al", "P", "Al", "Al", "In", "In", "In", "P", "P", "P", "Al", "P", "Al", "P", "Al", "P", "In", "In", "In", "P", "P", "P", "Al", "P", "Al", "P", "Al", "P", "In", "In", "In", "P", "P", "P", "Al", "P", "Al", "P", "Al", "P", "In", "In", "In", "P", "P", "P", "Al", "P", "Al", "P", "Al", "P", "P", "P", "P", "In", "In", "In", "Al", "Al", "Al", "P", "P", "P", "P", "P", "P", "In", "In", "In", "Be", "Au", "Be", "Au", "Au", "Au", "Be", "Au", "Au", "Au", "Au", "Be", "Be", "Be", "Be", "Be", "Be", "Be", "Au", "Au", "Be", "Au", "Au", "Au", "Au", "Be", "Be", "Au", "Au", "Be", "Be", "Be", "Be", "Au", "Au", "Be", "Be", "Au", "Au", "Au", "Au", "Be", "Be", "Au", "Au"], "cartesian_positions_angstrom": [[-5.696, 8.594, -16.558], [-1.568, 5.799, -16.418], [-3.071, 8.486, -16.157], [1.239, 5.82, -16.14], [-3.734, 4.649, -15.764], [-4.387, 10.583, -15.691], [-0.037, 1.818, -15.468], [-0.15, 7.691, -15.386], [-1.761, 3.79, -14.998], [1.156, 3.861, -14.718], [-5.779, 6.981, -14.446], [-1.828, 9.935, -14.837], [-2.651, 6.677, -14.427], [2.235, 6.682, -14.063], [-0.373, 5.707, -14.01], [-7.628, 5.689, -13.61], [-4.273, 5.459, -13.4], [-5.956, 8.562, -12.159], [-0.013, 4.537, -12.169], [-1.971, 2.854, -12.111], [-2.121, 8.267, -12.227], [-3.928, 10.096, -11.944], [-4.114, 4.156, -11.805], [-6.006, 7.026, -10.093], [2.053, 6.99, -10.069], [0.028, 5.713, -10.06], [-2.041, 6.894, -10.067], [-3.969, 11.379, -9.981], [-4.058, 5.618, -9.968], [-2.015, 8.49, -8.077], [-1.998, 2.851, -8.047], [-6.01, 8.543, -8.047], [0.013, 4.411, -8.044], [-3.991, 10.082, -7.994], [-4.035, 4.363, -7.964], [-4.012, 5.692, -6.018], [-2.006, 6.986, -6.018], [-8.024, 5.692, -6.018], [-6.018, 6.986, -6.018], [0.0, 5.692, -6.018], [2.006, 6.986, -6.018], [-2.006, 8.538, -4.012], [2.006, 2.846, -4.012], [-2.006, 2.846, -4.012], [-4.012, 4.398, -4.012], [-4.012, 10.09, -4.012], [0.0, 4.398, -4.012], [-4.012, 5.692, -2.006], [-2.006, 6.986, -2.006], [-8.024, 5.692, -2.006], [-6.018, 6.986, -2.006], [0.0, 5.692, -2.006], [2.006, 6.986, -2.006], [-2.006, 8.538, 0.0], [2.006, 2.846, 0.0], [-2.006, 2.846, 0.0], [-4.012, 4.398, 0.0], [-4.012, 10.09, 0.0], [0.0, 4.398, 0.0], [-4.012, 5.692, 2.006], [-2.006, 6.986, 2.006], [-8.024, 5.692, 2.006], [-6.018, 6.986, 2.006], [0.0, 5.692, 2.006], [2.006, 6.986, 2.006], [-2.006, 8.538, 4.012], [2.006, 2.846, 4.012], [-2.006, 2.846, 4.012], [-4.012, 4.398, 4.012], [-4.012, 10.09, 4.012], [0.0, 4.398, 4.012], [-4.012, 5.692, 6.018], [-2.006, 6.986, 6.018], [-8.024, 5.692, 6.018], [-6.018, 6.986, 6.018], [0.0, 5.692, 6.018], [2.006, 6.986, 6.018], [-4.017, 4.387, 7.992], [-0.008, 4.386, 8.003], [-4.012, 10.078, 8.014], [-2.007, 8.523, 8.042], [-6.026, 8.528, 8.056], [-2.012, 2.832, 8.054], [-4.034, 5.694, 9.969], [-4.029, 11.399, 9.991], [0.02, 5.619, 10.039], [1.981, 6.967, 10.062], [-1.99, 6.94, 10.06], [-6.024, 6.983, 10.092], [-3.969, 4.346, 11.913], [-0.035, 4.318, 12.001], [-4.098, 10.18, 12.014], [-2.103, 8.604, 11.951], [-6.075, 8.466, 12.188], [-1.978, 2.693, 12.185], [-3.775, 5.775, 13.451], [0.171, 5.586, 14.033], [-3.863, 10.914, 14.028], [-3.93, 7.984, 14.014], [-1.366, 1.457, 14.53], [-5.48, 4.274, 14.553], [0.477, 7.955, 14.717], [-6.54, 7.13, 14.751], [-2.509, 4.422, 15.053], [2.436, 4.272, 15.481], [-1.604, 7.203, 15.528], [0.008, 3.297, 15.434], [-4.078, 6.205, 15.639], [-3.249, 9.274, 16.094], [0.797, 6.233, 16.24], [-0.226, 0.543, 16.447], [-4.387, 3.467, 16.562], [-5.781, 8.098, 17.102], [-5.856, 5.48, 17.144], [-1.87, 2.512, 17.151], [-1.702, 5.304, 17.214], [0.526, 4.304, 17.631], [-3.492, 7.286, 17.693], [-4.44, 10.083, 18.153], [-0.467, 7.26, 18.218], [1.972, 6.203, 18.579], [-2.057, 9.163, 18.646], [0.467, 1.55, 18.61], [-3.549, 4.424, 18.619], [-5.208, 6.451, 19.293], [-1.205, 3.582, 19.277], [1.792, 3.497, 19.671], [-2.314, 6.374, 19.621], [-3.82, 8.365, 20.381], [0.267, 5.368, 20.294], [-3.725, 10.962, 20.334], [0.398, 8.239, 20.298], [-1.416, 1.547, 20.722], [-5.422, 4.447, 20.829], [-6.421, 7.226, 21.264], [-2.4, 4.561, 21.26], [0.022, 3.403, 21.743], [-3.986, 6.325, 21.783], [2.438, 4.434, 21.946], [-1.406, 7.313, 21.636]]}, "structure_relaxed_in_r2scan": {"lattice_angstrom": [[4.012, 5.692, 0.0], [-8.024, 5.692, 0.0], [-1.288, 3.631, 38.81]], "species": ["Be", "Be", "Be", "Be", "Be", "Au", "Be", "Au", "Au", "Au", "Au", "Au", "Au", "Au", "Be", "Be", "Be", "In", "P", "In", "In", "P", "P", "P", "P", "Al", "P", "Al", "Al", "In", "In", "In", "P", "P", "P", "Al", "P", "Al", "P", "Al", "P", "In", "In", "In", "P", "P", "P", "Al", "P", "Al", "P", "Al", "P", "In", "In", "In", "P", "P", "P", "Al", "P", "Al", "P", "Al", "P", "In", "In", "In", "P", "P", "P", "Al", "P", "Al", "P", "Al", "P", "P", "P", "P", "In", "In", "In", "Al", "Al", "Al", "P", "P", "P", "P", "P", "P", "In", "In", "In", "Be", "Au", "Be", "Au", "Au", "Au", "Be", "Au", "Au", "Au", "Au", "Be", "Be", "Be", "Be", "Be", "Be", "Be", "Au", "Au", "Be", "Au", "Au", "Au", "Au", "Be", "Be", "Au", "Au", "Be", "Be", "Be", "Be", "Au", "Au", "Be", "Be", "Au", "Au", "Au", "Au", "Be", "Be", "Au", "Au"], "cartesian_positions_angstrom": [[-5.767, 8.568, -16.49], [-1.542, 5.662, -16.308], [-3.13, 8.514, -16.21], [1.067, 5.706, -16.095], [-3.692, 4.62, -15.833], [-4.436, 10.495, -15.709], [0.027, 1.804, -15.381], [-0.234, 7.675, -15.353], [-1.809, 3.751, -14.893], [1.151, 3.835, -14.615], [-5.739, 7.002, -14.394], [-1.836, 10.037, -14.974], [-2.716, 6.699, -14.425], [2.2, 6.684, -14.168], [-0.375, 5.662, -14.019], [-7.678, 5.678, -13.665], [-4.248, 5.254, -13.496], [-5.939, 8.618, -12.091], [-0.032, 4.538, -12.159], [-1.93, 2.788, -12.099], [-2.112, 8.341, -12.258], [-3.923, 10.143, -11.953], [-4.051, 4.143, -11.792], [-5.984, 7.021, -10.084], [2.068, 6.979, -10.04], [0.043, 5.72, -10.054], [-2.024, 6.913, -10.096], [-3.956, 11.382, -9.969], [-4.022, 5.621, -9.968], [-2.0, 8.483, -8.081], [-1.988, 2.851, -8.038], [-6.0, 8.542, -8.039], [0.02, 4.409, -8.046], [-3.975, 10.073, -7.994], [-4.022, 4.363, -7.969], [-4.012, 5.692, -6.018], [-2.006, 6.986, -6.018], [-8.024, 5.692, -6.018], [-6.018, 6.986, -6.018], [0.0, 5.692, -6.018], [2.006, 6.986, -6.018], [-2.006, 8.538, -4.012], [2.006, 2.846, -4.012], [-2.006, 2.846, -4.012], [-4.012, 4.398, -4.012], [-4.012, 10.09, -4.012], [0.0, 4.398, -4.012], [-4.012, 5.692, -2.006], [-2.006, 6.986, -2.006], [-8.024, 5.692, -2.006], [-6.018, 6.986, -2.006], [0.0, 5.692, -2.006], [2.006, 6.986, -2.006], [-2.006, 8.538, 0.0], [2.006, 2.846, 0.0], [-2.006, 2.846, 0.0], [-4.012, 4.398, 0.0], [-4.012, 10.09, 0.0], [0.0, 4.398, 0.0], [-4.012, 5.692, 2.006], [-2.006, 6.986, 2.006], [-8.024, 5.692, 2.006], [-6.018, 6.986, 2.006], [0.0, 5.692, 2.006], [2.006, 6.986, 2.006], [-2.006, 8.538, 4.012], [2.006, 2.846, 4.012], [-2.006, 2.846, 4.012], [-4.012, 4.398, 4.012], [-4.012, 10.09, 4.012], [0.0, 4.398, 4.012], [-4.012, 5.692, 6.018], [-2.006, 6.986, 6.018], [-8.024, 5.692, 6.018], [-6.018, 6.986, 6.018], [0.0, 5.692, 6.018], [2.006, 6.986, 6.018], [-4.021, 4.379, 7.994], [-0.012, 4.389, 8.018], [-4.009, 10.082, 8.02], [-2.013, 8.51, 8.06], [-6.024, 8.534, 8.053], [-2.015, 2.83, 8.052], [-4.055, 5.683, 9.967], [-4.029, 11.42, 9.992], [0.02, 5.631, 10.054], [1.977, 6.98, 10.066], [-2.009, 6.936, 10.093], [-6.022, 6.998, 10.089], [-4.009, 4.35, 11.939], [-0.014, 4.303, 12.022], [-4.085, 10.218, 12.018], [-2.153, 8.574, 12.032], [-6.004, 8.491, 12.188], [-2.003, 2.717, 12.194], [-3.729, 5.701, 13.507], [0.144, 5.548, 14.05], [-3.866, 10.832, 14.07], [-3.989, 7.896, 14.147], [-1.393, 1.43, 14.547], [-5.47, 4.255, 14.566], [0.466, 7.937, 14.655], [-6.598, 7.118, 14.753], [-2.456, 4.34, 15.069], [2.394, 4.249, 15.493], [-1.579, 7.192, 15.544], [-0.027, 3.263, 15.435], [-3.996, 6.062, 15.672], [-3.258, 9.329, 16.073], [0.855, 6.244, 16.232], [-0.261, 0.463, 16.413], [-4.336, 3.397, 16.538], [-5.776, 8.1, 17.101], [-5.86, 5.486, 17.1], [-1.893, 2.488, 17.198], [-1.695, 5.271, 17.186], [0.508, 4.299, 17.608], [-3.496, 7.344, 17.63], [-4.437, 10.081, 18.171], [-0.463, 7.218, 18.237], [1.99, 6.129, 18.46], [-2.012, 9.136, 18.524], [0.482, 1.555, 18.559], [-3.553, 4.481, 18.549], [-5.171, 6.451, 19.23], [-1.257, 3.691, 19.232], [1.783, 3.45, 19.609], [-2.344, 6.427, 19.592], [-3.819, 8.352, 20.349], [0.243, 5.329, 20.283], [-3.706, 10.975, 20.311], [0.358, 8.362, 20.287], [-1.535, 1.618, 20.515], [-5.443, 4.449, 20.698], [-6.403, 7.17, 21.168], [-2.456, 4.651, 21.24], [0.07, 3.292, 21.548], [-3.978, 6.379, 21.696], [2.505, 4.534, 21.805], [-1.367, 7.326, 21.606]]}}], "notes_on_the_results": {"notes": ["the search could add or remove atoms at the chemical potentials given, as if from a reservoir, and the interface energy includes what that gained; had the two crystals been their only source, with pure elements left over or the alloy's proportions shifted, the same cells would give 0.80 J/m², or less if those elements reacted in turn"]}, "run_times": ["structure search with the learned potential PET-MAD, 3 runs (140 to 197 atoms): 645 to 1,272 s each on 16 vCPUs (AMD EPYC).", "r²SCAN relaxation in our DFT code, 3 runs (140 to 197 atoms): 167 to 221 s each on 16 vCPUs (AMD EPYC, Intel Xeon).", "r²SCAN single point in our DFT code (195 atoms): 859 s on 16 vCPUs (AMD EPYC).", "r²SCAN single point in our DFT code, 2 runs (140 to 197 atoms): 148 to 247 s each on 16 vCPUs (AMD EPYC)."]}